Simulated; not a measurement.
{"formula": "Hf2Pd3Pt", "space_group": "P4mm", "property": "plasma frequency and Fermi velocity", "method": {"name": "r²SCAN", "program": "The DFT code and BoltzTraP2 26.3.1", "known_error": "In our tests on 28 metals, its plasma frequencies missed the measured ones by 13% in the median and were mostly too high, most of all in the magnets Fe and FeSn, at 1.7 and 2.6 times the measured."}, "notes": ["BoltzTraP2 interpolated the bands from 1245 irreducible k-points. The sums over the Fermi surface are at 300 K, without spin–orbit coupling. The plasma frequency is Drude's, unscreened. All electrons are taken to have one mean free path λ, which isn't calculated. Correlations that make electrons heavier are left out."], "values": {"plasma_frequency_eV": 4.48, "rms_fermi_velocity_1e5_m_per_s": 4.79, "resistivity_times_mean_free_path_1e-16_ohm_m2": 12.9, "lowest_plasma_frequency_eV": 3.65, "highest_plasma_frequency_eV": 4.84, "resistivity_times_mean_free_path_along_best_axis_1e-16_ohm_m2": 11.4, "resistivity_times_mean_free_path_along_worst_axis_1e-16_ohm_m2": 17.6}, "structure": {"cell": {"a": 3.415, "c": 8.707}, "sites": [["Hf", "1a", 0, 0, 0], ["Hf", "1b", 0.5, 0.5, 0.4964], ["Pd", "1a", 0, 0, 0.3382], ["Pd", "1a", 0, 0, 0.6582], ["Pd", "1b", 0.5, 0.5, 0.8312], ["Pt", "1b", 0.5, 0.5, 0.1551]], "relaxed_in": "r²SCAN", "starting_structure": "a calculated one from the Open Quantum Materials Database"}, "ground_state": {"method": "r²SCAN", "program": "dft", "energy_above_hull_meV_per_atom": 86, "magnetic_order": "none"}, "notes_on_the_results": {"notes": ["The plasma frequency is 4.84 eV in the ab plane and 3.65 along c, with a root mean square of 4.48. On their own k-mesh, these sums have 0.57 states per eV and atom at the Fermi level.", "The resistivity times λ is 11.4 × 10⁻¹⁶ Ω m² in the ab plane and 17.6 along c, with a harmonic mean of 12.9."]}, "run_times": {"this_property": ["r²SCAN single point with band energies, 5 runs (6 atoms, 432 k-points): from 23 s (bands at 84 k-points) to 77 s (bands at 320 k-points) on 4 vCPUs (Intel Xeon), summing to 5.0 min.", "r²SCAN single point with band energies, 2 runs (6 atoms, 432 k-points): 22 s (bands at 480 k-points) and 40 s (bands at 1,245 k-points) on 16 vCPUs (Intel Xeon).", "BoltzTraP2, band interpolation and Boltzmann transport, 4 runs (6 atoms, 4 bands): from 5 s (84 irreducible k-points) to 16 s (1,245 irreducible k-points) on 4 vCPUs (AMD EPYC), summing to 33 s.", "Together these used 39 vCPU-minutes."]}}